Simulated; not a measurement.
{"formula": "AgCuGeSe3", "space_group": "Cc", "property": "orbital make-up of the electronic states", "method": {"name": "r²SCAN, with Löwdin's projections of the states", "program": "our DFT code", "known_error": "In our tests on 61 crystals, our DFT code and VASP agreed within 0.05 eV on a centre and 1 point on a share nine times in ten, but another choice of orbitals often changes a share by 10 to 60% of itself, and typically moves a centre by 0.1 eV, or by 0.3 for an early metal's d and 0.7 for a metal's p."}, "notes": ["Our DFT code projects the states on free atoms' orbitals, made orthogonal by Löwdin's method, and our own script averages over energy, so counts and shares are approximate.", "A shell's centre is the mean energy of the middle 80% of its filled states, over all its element's atoms, and its marks are the means around their 10% and 90% points. Its count includes its share of the bonds, so a formally empty shell has one too.", "Energies are from the valence-band top, and states are counted down to −12 eV, or −17 for Ge 4s, Ge 4p and Se 4p. A shell may have gaps between its marks, so its centre is a mean and needn't be a level. Weight in a distant band can pull a mark far out, and the centre too.", "The shares of the highest filled and the lowest empty state are means over any states that are degenerate with them. Those within 0.3 eV can differ, since a flatter band nearby can outweigh that state.", "The rest of the states lies in shells that aren't named, such as most elements' outer s, or in no orbital, as between the atoms. Most metals' empty p shells aren't projected on, so their neighbours' counts and shares take in part of that weight.", "These states are calculated without spin–orbit coupling, which would split Se 4p.", "The remaining notes are on the crystal's structure and ground state.", "r²SCAN puts Cu's and Ag's filled d levels too high, so such a compound's gap is typically 0.6 to 1.1 eV too narrow, and can close."], "values": {"filled_shells": {"Ag 4d": {"electrons_per_atom": 9.8, "centre_eV": -3.8, "lower_mark_eV": -4.8, "upper_mark_eV": -2.1}, "Cu 3d": {"electrons_per_atom": 9.8, "centre_eV": -2.02, "lower_mark_eV": -3.7, "upper_mark_eV": -0.9}, "Ge 4s": {"electrons_per_atom": 1.4, "centre_eV": -10.02, "lower_mark_eV": -14.9, "upper_mark_eV": -5.5}, "Ge 4p": {"electrons_per_atom": 2.2, "centre_eV": null, "lower_mark_eV": null, "upper_mark_eV": -2.1}, "Se 4p": {"electrons_per_atom": 4.6, "centre_eV": -3.64, "lower_mark_eV": -6.2, "upper_mark_eV": -0.9}}, "shares_within_0.3_eV_of_the_valence_band_top_percent": {"Se 4p": 57, "Cu 3d": 29, "Ag 4d": 8, "Ge 4p": 2, "Ge 4s": 1, "the rest": 3}, "shares_within_0.3_eV_of_the_conduction_band_bottom_percent": {"Se 4p": 51, "Cu 3d": 14, "Ge 4s": 11, "Ag 4d": 4, "Ge 4p": 3, "the rest": 17}, "shares_of_the_highest_filled_state_percent": {"Se 4p": 57, "Cu 3d": 28, "Ag 4d": 6, "Ge 4p": 4, "Ge 4s": 1, "the rest": 3}, "shares_of_the_lowest_empty_state_percent": {"Se 4p": 55, "Cu 3d": 24, "Ag 4d": 6, "Ge 4s": 3, "Ge 4p": 1, "the rest": 10}}, "structure": {"cell": {"a": 7.03, "b": 12.17, "c": 7.08, "beta": 111.35}, "sites": [["Ag", "4a", 0, 0.2507, 0], ["Cu", "4a", -0.0036, 0.0848, 0.485], ["Ge", "4a", 0.0209, 0.417, 0.5139], ["Se", "4a", 0.369, 0.0724, 0.6338], ["Se", "4a", 0.381, 0.4304, 0.6239], ["Se", "4a", 0.4024, 0.2475, 0.1026]], "relaxed_in": "r²SCAN", "starting_structure": "a calculated one from the Materials Project"}, "ground_state": {"method": "r²SCAN", "program": "our DFT code", "energy_above_hull_meV_per_atom": 20, "magnetic_order": "none"}, "notes_on_the_results": {"notes": ["Part of Ge 4p lies far down, among the s bands, which pull its lower mark down to −13.9 eV, and can pull its centre too, which comes out at −6.06 eV, so neither is given as a value."]}, "run_times": {"this_property": ["Our DFT code, r²SCAN single point with density of states (12 atoms, 5×5×5 k-mesh, 900-point k-mesh for the density of states): 74 s on 16 vCPUs (AMD EPYC)."]}}